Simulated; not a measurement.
{"series": "Sn in place of Al at the dislocations of AlN", "what_changes": "the dislocation", "about": "These values are gathered from the members' own records, and the series may have further members that aren't given here. A pair of members is compared in the methods that have both. The methods disagree on it if two put it in opposite orders, each by more than any stated margin, and it's otherwise too close to tell if one is within that margin. Signs are counted likewise. A percentage is null where the mean size is within the margin. Agreement between methods doesn't show that they're right.", "quantities": [{"quantity": "the binding energy at the best place found, with the Fermi level at mid-gap unless a note says otherwise, in eV (positive for attraction)", "methods_and_checks": ["Plane-wave PAW DFT, on periodic arrays of dislocations 1 to 4 nm apart. r²SCAN relaxed the structures, and the other methods are single points. This kind of calculation missed its small check against measurements. In Si, r²SCAN binds neutral O 44% and neutral B 90% more strongly than measured, and neutral Au 53% more weakly, though measurements average over sites. A weaker check of sites, mostly against images of nitride alloys, passed with 9 of 10: in eight cases in GaN, AlN and diamond (four from one experiment) r²SCAN puts the solute on the observed side of the core, as its size alone would, and in GaN it picks the dislocation that gathers more Al, but not the one that gathers more Mg. Binding energies in other hosts, and the charge levels, are unchecked."], "members": [{"member": "perfect basal screw dislocation (shuffle set)", "note": "Its charge is +1 at the core and +1 in the perfect crystal.", "r²SCAN": 0.86, "HSE06": 0.8, "dielectric-dependent r²SCAN hybrid": 0.83}, {"member": "threading edge (a-type) dislocation (4 ring)", "note": "Its charge is −1 at the core and +1 in the perfect crystal. Its record lists doubts.", "r²SCAN": 2.1, "HSE06": 1.55, "dielectric-dependent r²SCAN hybrid": 1.72}, {"member": "threading screw (c-type) dislocation", "note": "Its charge is +1 at the core and +1 in the perfect crystal.", "r²SCAN": 1.61, "HSE06": 1.49, "dielectric-dependent r²SCAN hybrid": 1.46}, {"member": "threading mixed (a+c) dislocation", "note": "Its charge is −1 at the core and +1 in the perfect crystal. Its record lists doubts.", "r²SCAN": 1.73, "HSE06": 1.2, "dielectric-dependent r²SCAN hybrid": 1.51}], "agreement": {"margin": 0.03, "all methods": {"on_each_member's_sign": {"agree": 4, "disagree": 0}, "on_each_pair's_order": {"agree": 5, "disagree": 1}}, "HSE06 against r²SCAN": {"on_each_member's_sign": {"agree": 4, "disagree": 0}, "on_each_pair's_order": {"agree": 5, "disagree": 1}, "mean_difference": -0.315, "mean_absolute_difference_as_percent_of_the_mean_size": 20.0, "mean_absolute_difference_in_changes_between_members_as_percent_of_their_mean_size": 49.0}, "dielectric-dependent r²SCAN hybrid against r²SCAN": {"on_each_member's_sign": {"agree": 4, "disagree": 0}, "on_each_pair's_order": {"agree": 6, "disagree": 0}, "mean_difference": -0.195, "mean_absolute_difference_as_percent_of_the_mean_size": 12.4, "mean_absolute_difference_in_changes_between_members_as_percent_of_their_mean_size": 29.2}}}]}